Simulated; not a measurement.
{"formula": "NaGeVSe3", "space_group": "P2_1/m", "property": "relaxed structure and formation energy", "method": {"name": "r²SCAN+rVV10", "program": "dft", "known_error": "On layered crystals in our tests, it missed measured formation enthalpies by 0.08 eV per atom and volumes by 1.9% on average. Its competing phases and elements may have used any of our builds. Put on one zero, their energies agreed within 0.13 meV per atom in nine of ten, but about one magnetic run in fifty ended in another state."}, "notes": ["The hull is built from a list of measured and predicted phases of these elements, in the same method. Most of those were relaxed by a learned potential and then loosely by DFT, which in a few left the potential's cell as it was.", "In our tests the cohesive energies of 22 transition metals missed by 0.4 eV per atom on average, and a compound carries its elements' errors in proportion.", "A label such as Se1 counts that element's sites, in the structure's order.", "Our list of phases has no other structure of this formula, so none was compared.", "r²SCAN+rVV10 can choose the wrong magnetic order, or give one to a crystal that really has none."], "caution": "Some of these results are doubtful; see the notes after them.", "structure": {"cell": {"a": 7.017, "b": 3.779, "c": 10.557, "beta": 102.7}, "sites": [["Na", "2e", 0.0565, 0.25, 0.1814], ["Ge", "2e", 0.3846, 0.25, 0.5578], ["V", "2e", 0.5399, 0.25, 0.1297], ["Se", "2e", 0.2581, 0.25, 0.942], ["Se", "2e", 0.6298, 0.25, 0.7646], ["Se", "2e", 0.7955, 0.25, 0.3592]], "relaxed_in": "r²SCAN+rVV10", "before_relaxation": {"source": "a calculated one from the Open Quantum Materials Database", "space_group": "P2_1/m", "cell": {"a": 7.226, "b": 3.817, "c": 10.724, "beta": 104.6}, "sites": [["Na", "2e", 0.0547, 0.25, 0.1951], ["Ge", "2e", 0.3917, 0.25, 0.5606], ["V", "2e", 0.536, 0.25, 0.1278], ["Se", "2e", 0.2637, 0.25, 0.9342], ["Se", "2e", 0.6324, 0.25, 0.7737], ["Se", "2e", 0.785, 0.25, 0.3598]]}}, "values": {"formation_energy_eV_per_atom": -0.847, "energy_above_hull_meV_per_atom": 35, "cohesive_energy_eV_per_atom": 3.89, "band_gap_eV": 0.22, "gap_is_direct": false, "least_direct_gap_eV": 0.29, "density_g_per_cm3": 4.66, "volume_Å3_per_atom": 22.76, "magnetic_order": "ferromagnetic", "kind_of_order_is_decided_in_this_method": false, "net_moment_μB_per_formula_unit": 2.0, "dimensions_of_bonding": 2, "is_polar": false, "nearest_neighbours_Å": {"Ge–Se": 2.47, "V–Se": 2.47, "Na–Se": 2.86}, "neighbours": {"Na": "6 Se at 2.86 to 3.16 Å [NaSe₆ octahedron, uneven bonds, angles 72 to 116°]", "Ge": "3 Se (1 at 2.47 and 2 at 2.53 Å) and 2 Ge at 2.92 Å [GeSe₃, with angles of 90 and 96°]", "V": "6 Se at 2.47 to 2.68 Å and 2 V at 3.27 Å [VSe₆ octahedron, angles 84 to 99°]", "Se1": "3 V (1 at 2.47 and 2 at 2.57 Å) and 3 Na (2 at 2.98 and 1 at 3.16 Å)", "Se2": "1 Ge at 2.47 Å, 2 V at 2.61 Å and 2 Na at 2.86 Å", "Se3": "2 Ge at 2.53 Å, 1 V at 2.68 Å and 1 Na at 2.90 Å"}, "shortest_distances_of_other_pairs_Å": {"Na–V": 3.54, "Ge–V": 3.74, "Na–Na": 3.78}, "lowest_mixture_of_other_formulas": [{"formula": "V3Se4", "space_group": "C2/m", "share_of_atoms": 0.389, "formation_energy_eV_per_atom": -1.055, "structure_is_from": "the Materials Project"}, {"formula": "NaGeSe2", "space_group": "P-1", "share_of_atoms": 0.37, "formation_energy_eV_per_atom": -0.75, "structure_is_by_analogy": true}, {"formula": "Na4Ge2Se5", "space_group": "P-1", "share_of_atoms": 0.204, "formation_energy_eV_per_atom": -0.953, "structure_is_from": "the Materials Project"}, {"formula": "Ge", "share_of_atoms": 0.037}], "energy_above_that_mixture_meV_per_atom": 35}, "notes_on_the_results": {"notes": ["DFT reaches this structure both by itself and after a learned potential has taken the relaxation's first steps. No distortion of lower symmetry was looked for, except any that an order of spins or orbitals brings, so the crystal may be unstable against one.", "Through its 6 Se, Na shares faces with 2 V, edges with 4 Na, and corners with 4 Ge and 8 V. Through its 3 Se, Ge shares edges with 2 V, and corners with 4 Na and 2 Ge (Ge–Se–Ge 96°). Through its 6 Se, V shares faces with 2 Na, edges with 2 Ge and 4 V, and corners with 8 Na.", "The strongest bonds, judged by their lengths, form layers, and the shortest contact between those is Ge–Ge at 2.92 Å.", "The formation energy is relative to bcc Na, diamond Ge, bcc V and trigonal Se.", "The magnetic order is undecided, since the lowest states are too close to rank with confidence.", "The band gap is indirect, from a point near k = (0.02, 0.09, 0) to the zone-boundary point k = (0, 0, 0.5). Both edges of the gap belong to the majority spin. The least direct gap within one spin lies at a point near k = (0.02, 0.09, 0). Here k is in the reciprocal axes of the conventional cell.", "Calculated moments can open a gap as narrow as this crystal's in one that is really a metal, as r²SCAN's do in TaSe₂, though a real gap may also be wider."]}, "run_times": {"relaxation_and_ground_state": ["The learned potential PET-OMat, first guess at the structure, which DFT may not use (12 atoms): 11 s on 4 vCPUs (AMD EPYC).", "r²SCAN+rVV10 single point, 3 runs (12 atoms): from 13 s (84 k-points, light settings) to 27 s (36 k-points, spin-polarised) on 4 vCPUs (Intel Xeon), summing to 62 s.", "r²SCAN+rVV10 single point, 16 runs (spin-polarised): from 7 s (12 atoms, 84 k-points, light settings) to 38 s (48 atoms, 20 k-points, light settings) on 16 vCPUs, summing to 4.6 min.", "r²SCAN+rVV10 relaxation, 4 runs (spin-polarised): from 17 s (12 atoms, 144 k-points, 2 steps) to 50 s (24 atoms, 72 k-points, 2 steps) on 16 vCPUs (Intel Xeon), summing to 1.8 min.", "r²SCAN+rVV10 single point with band energies, 4 runs (12 atoms, 144 k-points, spin-polarised): from 13 s (bands at 15 k-points) to 45 s (bands at 155 k-points) on 16 vCPUs (Intel Xeon), summing to 98 s.", "Together these used 2.2 vCPU-hours."]}}